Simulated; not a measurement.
{"formula": "Ca2(PO4)Br", "space_group": "Pbcm", "property": "relaxed structure and formation energy", "method": {"name": "r²SCAN", "program": "dft", "known_error": "On oxides and halides in our tests, it missed measured formation enthalpies by 0.07 eV per atom and volumes by 1% on average. Its competing phases and elements may have used any of our builds. Put on one zero, their energies agreed within 0.13 meV per atom in nine of ten, but about one magnetic run in fifty ended in another state."}, "notes": ["A learned potential took the relaxation's first steps, and DFT finished it. No distortion of lower symmetry was looked for, except any that an order of spins or orbitals brings, so the crystal may be unstable against one.", "The hull is built from a list of measured and predicted phases of these elements, in the same method. Most of those were relaxed by a learned potential and then loosely by DFT, which in a few left the potential's cell as it was.", "A label such as Ca1 counts that element's sites, in the structure's order.", "Our list of phases has no other structure of this formula, so none was compared.", "The gap in r²SCAN is typically 20 to 30% too narrow, by our tests."], "structure": {"cell": {"a": 6.126, "b": 7.058, "c": 10.965}, "sites": [["Ca", "4c", 0.126, 0.25, 0], ["Ca", "4d", 0.3915, 0.5274, 0.25], ["P", "4c", 0.6272, 0.25, 0], ["O", "8e", 0.2255, 0.5773, 0.0222], ["O", "8e", 0.4759, 0.2319, 0.6135], ["Br", "4d", 0.0345, 0.8467, 0.25]], "relaxed_in": "r²SCAN", "before_relaxation": {"source": "a guess, made by putting other elements into another crystal's structure, and relaxing or resizing it with learned potentials", "space_group": "Pbcm", "cell": {"a": 6.104, "b": 7.07, "c": 10.947}, "sites": [["Ca", "4c", 0.1252, 0.25, 0], ["Ca", "4d", 0.3928, 0.5258, 0.25], ["P", "4c", 0.6257, 0.25, 0], ["O", "8e", 0.2268, 0.5774, 0.0224], ["O", "8e", 0.474, 0.2319, 0.6138], ["Br", "4d", 0.0375, 0.8471, 0.25]]}}, "values": {"formation_energy_eV_per_atom": -3.01, "energy_above_hull_meV_per_atom": 0, "cohesive_energy_eV_per_atom": 5.54, "band_gap_eV": 5.24, "gap_is_direct": true, "least_direct_gap_eV": 5.24, "density_g_per_cm3": 3.57, "volume_Å3_per_atom": 14.82, "magnetic_order": "none", "dimensions_of_bonding": 3, "is_polar": false, "nearest_neighbours_Å": {"P–O": 1.54, "Ca–O": 2.4, "Ca–Br": 2.91}, "neighbours": {"Ca1": "6 O (2 at 2.40, 2 at 2.48 and 2 at 2.49 Å) and 2 Br at 2.99 Å", "Ca2": "6 O (2 at 2.41, 2 at 2.42 and 2 at 2.72 Å), 3 Br (1 at 2.91, 1 at 3.14 and 1 at 3.74 Å) and 4 Ca (2 at 3.74 and 2 at 3.77 Å)", "P": "4 O (2 at 1.54 and 2 at 1.56 Å)", "O1": "1 P at 1.54 Å and 3 Ca (1 at 2.40, 1 at 2.49 and 1 at 2.72 Å)", "O2": "1 P at 1.56 Å and 3 Ca (1 at 2.41, 1 at 2.42 and 1 at 2.48 Å)", "Br": "5 Ca (4 at 2.91 to 3.14 and 1 at 3.74 Å)"}, "shortest_distances_of_other_pairs_Å": {"Ca–P": 3.06}, "lowest_mixture_of_other_formulas": [{"formula": "Ca5(PO4)3Br", "space_group": "P6_3/m", "share_of_atoms": 0.875, "formation_energy_eV_per_atom": -3.103, "structure_is_from": "OQMD"}, {"formula": "CaBr2", "space_group": "R-3m", "share_of_atoms": 0.125, "formation_energy_eV_per_atom": -2.313, "structure_is_from": "Alexandria"}], "energy_above_that_mixture_meV_per_atom": -6}, "notes_on_the_results": {"notes": ["Through its 6 O and 2 Br, Ca1 shares faces with 2 Ca, edges with 4 Ca and 2 P, and corners with 6 Ca and 2 P. Through its 6 O and 3 Br, Ca2 shares faces with 4 Ca, edges with 2 Ca and 2 P, and corners with 8 Ca and 2 P. Through its 4 O, P shares edges with 4 Ca, and corners with 4 Ca.", "The formation energy is relative to fcc Ca, black P (measured enthalpies usually start from red P or else from white P, which lies higher), O₂ molecules and solid Br₂.", "The CaBr₂ in the mixture lies 8 meV per atom below a measured form, which is in space group Pnnm (COD 4031227).", "The relaxed crystal is itself among the listed phases, one built by analogy with a form of Ca₂PO₄Cl.", "No moments survive from a start with parallel spins.", "The band gap is direct, at Γ."]}, "run_times": {"relaxation_and_ground_state": ["The learned potential PET-MAD, first guess at the structure, which DFT may not use (32 atoms): 13 s on 4 vCPUs (AMD EPYC).", "r²SCAN single point (32 atoms, 24 k-points, spin-polarised): 58 s on 4 vCPUs (Intel Xeon).", "r²SCAN single point (32 atoms, 90 k-points): 16 s on 16 vCPUs (Intel Xeon).", "r²SCAN relaxation (32 atoms, 24 k-points, 7 steps): 20 s on 16 vCPUs (Intel Xeon).", "r²SCAN single point with band energies (32 atoms, 24 k-points, bands at 57 k-points): 28 s on 16 vCPUs (Intel Xeon).", "r²SCAN single point with band energies (32 atoms, 24 k-points, bands at 4 k-points): 37 s on 4 vCPUs (Intel Xeon).", "Together these used 24 vCPU-minutes."]}}